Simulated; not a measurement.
{"formula": "RbCaLaCl6", "space_group": "P-31c", "property": "electric field gradients and quadrupole couplings", "method": {"name": "r²SCAN+rVV10", "program": "dft", "known_error": "In our tests on 74 crystals, 83 quadrupole couplings of various elements lay typically 10% from the measured ones, and within 25% four times in five, though small ones can be far off."}, "notes": ["The gradients are for atoms at rest. Vzz is the tensor's principal value of largest size. A coupling is the size of eQVzz/h, for the isotope's tabulated quadrupole moment Q (Stone, IAEA, INDC(NDS)-0833, 2021).", "The remaining notes are on the crystal's structure and ground state.", "The gap of a halide in r²SCAN+rVV10 is typically 25 to 35% too narrow, by our tests."], "values": {"sites": {"Rb": {"Vzz_1e21_V_per_m2": 0.78, "asymmetry": 0.0, "isotope": "87Rb", "quadrupole_coupling_size_MHz": 2.53, "highest_NQR_line_MHz": 1.26}, "Ca": {"Vzz_1e21_V_per_m2": 0.151, "asymmetry": 0.0, "isotope": "43Ca", "quadrupole_coupling_size_MHz": 0.149, "highest_NQR_line_MHz": 0.032}, "La": {"Vzz_1e21_V_per_m2": 3.01, "asymmetry": 0.0, "isotope": "139La", "quadrupole_coupling_size_MHz": 15.0, "highest_NQR_line_MHz": 3.21}, "Cl": {"Vzz_1e21_V_per_m2": -2.35, "asymmetry": 0.39, "Vzz_axis": "at 84° to its shortest bond (to Ca)", "isotope": "35Cl", "quadrupole_coupling_size_MHz": 4.64, "highest_NQR_line_MHz": 2.37}}}, "structure": {"cell": {"a": 7.283, "c": 13.243}, "sites": [["Rb", "2b", 0, 0, 0], ["Ca", "2c", "1/3", "2/3", 0.25], ["La", "2d", "2/3", "1/3", 0.25], ["Cl", "12i", 0.0067, 0.3775, 0.1338]], "relaxed_in": "r²SCAN+rVV10", "starting_structure": "a calculated one from the Alexandria database"}, "ground_state": {"method": "r²SCAN+rVV10", "program": "dft", "energy_above_hull_meV_per_atom": 74, "magnetic_order": "none"}, "notes_on_the_results": {"notes": ["By Löwdin's projections, Cl's p orbital along the axis of Vzz holds 1.89 electrons, and the two across it 1.83 each on average. These counts move charge from anions to cations, so they compare only between sites with like neighbours, and to about 0.03 electron. In our tests an imbalance of under 0.2 electron followed the gradient poorly."]}, "run_times": {"this_property": ["r²SCAN+rVV10 single point with electric field gradients (18 atoms, 75 k-points): 11 s on 16 vCPUs (Intel Xeon).", "r²SCAN+rVV10 single point (18 atoms, 75 k-points): 8 s on 16 vCPUs (AMD EPYC).", "Together these used 5.1 vCPU-minutes."]}}